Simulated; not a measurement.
{"material": "amorphous SiO₂/largely crystalline HfO₂ with an oxide layer of Zr", "family": "dipole layers between amorphous silica and largely crystalline hafnia", "design": {"dopant": "Zr", "codopant": null, "share": 50}, "added_cations_1e14_per_cm2": {"Zr": 7.26}, "method": "Learned potentials made this structure. NEP89 quenched the two films, and PET-MAD relaxed them, and then, with every mass set to 25 u, melted the middle of the stack at 5000 K, held it at 3200 K for 4.5 ps, cooled it to 1400 K in 9 ps and then to 100 K, and relaxed it. r²SCAN at 500 eV (PAW, Γ point, dipole correction) then relaxed it for up to 12 steps, towards 0.12 eV/Å. Atoms tagged 0 stayed where the potentials put them, and those tagged 2 moved as one body. The undoped stacks' and crystalline oxides' values were calculated beforehand in the DFT code, with the same PAW files. A threshold shift is the vacuum step of a blank, which is the same stack with a layer of HfO₂, less this stack's.", "check_against_measurements": "This method missed its check: for six elements, differences between mean shifts were 0.32 V off, where 0.25 was allowed and predicting no change gives 0.44. That supports a large change's direction, and not its size. The other quantities are unchecked. No measured shift was compared for Zr.", "limits": "There is no silicon channel, gate metal or fixed charge, and the layer was put at the interface by hand. The potentials have no explicit long-range electrostatics. PET-MAD's energies favour large dipoles more than r²SCAN's do, so it probably exaggerates differences between layers. The slab's free faces can set its gap. The melt's height is fixed by an assumed volume for each oxide, which the added thickness mostly repeats.", "note": "This is one small glass. Its step scatters from glass to glass by 0.6 to 1.2 V, depending on the layer, so only the mean of many is a prediction. A state's shares are as the DFT code divides it among the atoms, and another division would give other shares.", "zero_of_the_shifts": "The blank only adds HfO₂ to HfO₂, which should shift nothing, yet its vacuum step lies 0.26 ± 0.05 V from that of the stack with no layer, for an unknown cause. So the zero of these shifts is unsure by about that much, and those from the blank were mostly more negative than the measured ones. This layer's mean shift is negative from the blank and positive from the stack with no layer, so the calculation doesn't show which way it moves a threshold.", "threshold_shift_of_all_cells_V": {"mean": -0.075, "standard_error": 0.065, "cells": 125, "mean_from_the_stack_with_no_layer": 0.199}, "r2SCAN": {"vacuum_step_hafnia_less_silica_eV": -0.688, "slab_gap_eV": 4.213, "highest_filled_state_shares": {"Si": 0.0, "O": 0.95, "Hf": 0.04, "Zr": 0.0}, "lowest_empty_state_shares": {"Si": 0.02, "O": 0.33, "Hf": 0.04, "Zr": 0.62}, "threshold_shift_V": -1.178, "largest_force_left_eV_per_angstrom": 0.098, "dopants": {"Zr": {"effective_coordination_number": 5.01, "oxygen_bond_angstrom": 2.076, "share_of_its_oxygens_on_Si": 0.56, "share_of_its_oxygens_on_Hf": 0.44}}, "Si_O_Si_bridges": 39, "oxygens_on_one_Si": 18, "O_O_bonds": 0}, "structure_from_the_learned_potentials": {"cell_angstrom": [10.5, 10.5, 29.0], "elements": "Si O O O O Si O Si O O O O O O O O Si O O O O Si Si O Si Si Si Si O O O O O O O O O Si O O O Si Si O O O Si O Si Si Si Si O O Si O O O O O O O Si Si O O Si Si O Si O O O O O O O Hf O O O O O O Hf Hf Hf Hf Hf Hf Hf O O Hf Hf Hf Hf Hf Hf Hf Hf Hf Hf O O O O O Hf O O O Hf O O Hf O O O O O O O O O O O O O Hf O O Hf O O O O O Hf O O O O O Zr Zr O O Zr Zr O Zr O Zr O O Zr O O O Zr O O O O O O O", "tags": "000001100110010111111111100010001000000110111110011101001001010011111110221112121112121112222121111112212212211121221112221222122211222211122112111111111111111111111111", "positions_angstrom": [[9.438, 1.567, 7.222], [3.667, 6.087, 7.382], [10.252, 8.343, 5.602], [7.912, 2.169, 7.375], [0.241, 3.894, 8.503], [9.204, 8.385, 12.389], [7.224, 0.994, 13.107], [0.986, 3.529, 7.13], [6.335, 0.138, 7.137], [6.896, 5.867, 11.492], [4.581, 0.255, 10.921], [3.45, 8.221, 8.905], [4.907, 9.695, 5.245], [0.651, 2.321, 10.745], [9.073, 8.654, 8.101], [0.456, 5.31, 10.792], [1.124, 5.059, 12.267], [6.016, 2.444, 11.328], [7.77, 9.065, 12.564], [2.987, 8.92, 12.007], [9.064, 6.959, 13.182], [6.208, 7.019, 10.556], [7.482, 2.006, 11.872], [2.044, 6.323, 12.654], [10.016, 4.887, 9.55], [6.342, 1.71, 7.492], [2.511, 9.424, 8.315], [1.383, 8.343, 5.805], [10.406, 9.174, 13.163], [2.467, 2.821, 7.252], [5.47, 8.047, 7.185], [5.261, 2.635, 6.676], [10.087, 1.565, 14.262], [9.355, 0.16, 6.442], [1.267, 4.969, 6.456], [10.402, 2.577, 6.366], [9.43, 6.233, 8.842], [3.481, 10.419, 5.657], [10.253, 1.352, 8.616], [2.179, 10.22, 9.711], [5.245, 6.401, 9.391], [2.72, 5.62, 6.135], [5.338, 6.842, 14.936], [8.996, 3.689, 10.03], [5.697, 1.768, 8.971], [5.482, 8.152, 11.406], [2.136, 2.434, 11.347], [7.583, 8.795, 5.856], [6.082, 9.27, 6.321], [4.909, 1.802, 10.352], [2.966, 10.259, 11.159], [8.923, 7.705, 9.387], [2.229, 6.995, 5.371], [2.36, 0.987, 12.067], [9.071, 9.065, 6.512], [2.196, 9.582, 5.086], [2.175, 9.627, 14.549], [1.453, 8.596, 7.411], [3.56, 4.339, 5.469], [7.359, 7.712, 9.662], [3.37, 10.364, 7.297], [9.628, 8.157, 10.799], [4.518, 7.212, 8.194], [3.714, 2.834, 6.155], [8.546, 1.388, 10.786], [8.967, 6.531, 16.472], [0.608, 9.136, 14.638], [0.012, 1.122, 15.765], [2.112, 3.756, 12.254], [9.745, 2.182, 9.99], [3.457, 2.541, 10.348], [3.457, 1.497, 5.226], [0.253, 9.767, 21.887], [3.757, 1.994, 22.095], [7.251, 8.652, 18.336], [1.443, 4.853, 16.002], [4.254, 0.922, 16.926], [7.256, 0.521, 23.476], [5.529, 3.429, 20.072], [7.251, 9.767, 21.889], [1.97, 8.602, 20.275], [5.374, 5.948, 19.891], [0.215, 3.393, 18.334], [5.503, 6.928, 23.907], [7.216, 4.721, 19.812], [3.755, 0.52, 23.474], [9.011, 2.081, 18.606], [7.152, 10.117, 19.711], [1.996, 7.293, 18.697], [2.004, 8.358, 22.372], [9.004, 3.112, 22.391], [9.002, 4.486, 23.861], [2.005, 1.671, 23.911], [9.084, 7.324, 18.521], [5.504, 8.358, 22.371], [0.198, 9.941, 19.764], [1.782, 2.12, 18.398], [3.803, 9.927, 19.803], [3.427, 4.551, 16.249], [3.76, 4.636, 19.705], [5.52, 7.431, 18.508], [7.253, 5.778, 23.486], [3.753, 5.778, 23.485], [3.736, 8.548, 18.297], [9.003, 6.927, 23.907], [5.502, 9.732, 23.838], [8.934, 0.607, 20.071], [2.002, 4.486, 23.86], [5.505, 3.11, 22.392], [5.514, 8.647, 20.246], [5.439, 4.307, 16.764], [5.301, 0.647, 19.52], [0.253, 5.777, 23.484], [4.681, 0.248, 13.863], [3.752, 4.518, 21.906], [0.255, 0.521, 23.475], [6.604, 2.107, 15.816], [8.542, 4.351, 15.067], [3.567, 3.007, 15.034], [0.253, 4.519, 21.905], [5.504, 4.486, 23.86], [7.254, 4.52, 21.905], [5.024, 8.136, 14.012], [0.254, 1.996, 22.096], [9.007, 9.73, 23.839], [2.003, 6.927, 23.905], [3.448, 3.314, 18.022], [3.754, 7.242, 22.09], [0.253, 7.241, 22.088], [9.004, 8.357, 22.372], [9.077, 8.588, 20.213], [9.021, 5.886, 19.987], [2.006, 3.11, 22.391], [9.005, 1.67, 23.913], [7.254, 7.241, 22.088], [7.256, 1.996, 22.097], [2.188, 0.602, 19.648], [6.486, 5.808, 14.388], [0.268, 4.767, 19.812], [5.507, 1.67, 23.914], [2.005, 9.733, 23.84], [0.358, 6.133, 18.281], [8.938, 3.368, 20.269], [3.749, 9.766, 21.887], [5.865, 9.663, 12.697], [7.24, 5.184, 16.507], [0.312, 8.574, 18.279], [10.341, 9.972, 15.766], [2.875, 7.791, 13.639], [10.418, 5.732, 15.271], [1.522, 1.525, 16.25], [3.428, 1.053, 15.154], [2.014, 3.315, 20.203], [8.185, 2.256, 14.67], [10.422, 4.864, 13.343], [3.822, 6.215, 14.942], [7.978, 5.31, 13.042], [2.077, 5.869, 20.125], [9.246, 1.866, 16.49], [7.24, 6.161, 18.321], [5.692, 2.188, 17.612], [7.612, 3.681, 18.029], [5.864, 7.072, 16.429], [0.135, 0.855, 18.325], [0.943, 7.537, 14.913], [7.291, 1.069, 18.217], [8.07, 3.284, 12.696], [3.518, 5.973, 17.988]]}, "structure_after_r2SCAN": {"cell_angstrom": [10.5, 10.5, 29.0], "elements": "Si O O O O Si O Si O O O O O O O O Si O O O O Si Si O Si Si Si Si O O O O O O O O O Si O O O Si Si O O O Si O Si Si Si Si O O Si O O O O O O O Si Si O O Si Si O Si O O O O O O O Hf O O O O O O Hf Hf Hf Hf Hf Hf Hf O O Hf Hf Hf Hf Hf Hf Hf Hf Hf Hf O O O O O Hf O O O Hf O O Hf O O O O O O O O O O O O O Hf O O Hf O O O O O Hf O O O O O Zr Zr O O Zr Zr O Zr O Zr O O Zr O O O Zr O O O O O O O", "tags": "000001100110010111111111100010001000000110111110011101001001010011111110221112121112121112222121111112212212211121221112221222122211222211122112111111111111111111111111", "positions_angstrom": [[9.438, 1.567, 7.222], [3.667, 6.087, 7.382], [10.252, 8.343, 5.602], [7.912, 2.169, 7.375], [0.241, 3.894, 8.503], [9.239, 8.28, 12.367], [7.21, 0.875, 13.007], [0.986, 3.529, 7.13], [6.335, 0.138, 7.137], [6.971, 5.795, 11.403], [4.565, 0.178, 10.849], [3.45, 8.221, 8.905], [4.907, 9.695, 5.245], [0.605, 2.252, 10.78], [9.073, 8.654, 8.101], [0.456, 5.284, 10.768], [1.127, 4.992, 12.227], [5.942, 2.382, 11.329], [7.801, 8.943, 12.558], [2.986, 8.849, 11.963], [9.115, 6.844, 13.133], [6.24, 6.953, 10.518], [7.422, 1.926, 11.805], [2.035, 6.262, 12.605], [10.004, 4.879, 9.539], [6.342, 1.71, 7.492], [2.511, 9.424, 8.315], [1.383, 8.343, 5.805], [10.46, 9.049, 13.12], [2.467, 2.821, 7.252], [5.47, 8.047, 7.185], [5.261, 2.635, 6.676], [10.093, 1.434, 14.139], [9.355, 0.16, 6.442], [1.267, 4.969, 6.456], [10.402, 2.577, 6.366], [9.43, 6.233, 8.842], [3.481, 10.419, 5.657], [10.253, 1.352, 8.616], [2.148, 10.198, 9.705], [5.274, 6.368, 9.343], [2.72, 5.62, 6.135], [5.354, 6.679, 14.827], [8.992, 3.676, 10.024], [5.694, 1.751, 8.963], [5.458, 8.04, 11.382], [2.113, 2.362, 11.326], [7.583, 8.795, 5.856], [6.082, 9.27, 6.321], [4.866, 1.739, 10.319], [2.963, 10.201, 11.143], [8.924, 7.699, 9.378], [2.229, 6.995, 5.371], [2.373, 0.93, 12.064], [9.071, 9.065, 6.512], [2.196, 9.582, 5.086], [2.194, 9.484, 14.514], [1.453, 8.596, 7.411], [3.56, 4.339, 5.469], [7.362, 7.733, 9.661], [3.37, 10.364, 7.297], [9.656, 8.123, 10.775], [4.518, 7.212, 8.194], [3.714, 2.834, 6.155], [8.475, 1.347, 10.69], [8.897, 6.374, 16.353], [0.626, 8.988, 14.604], [0.008, 0.989, 15.64], [2.134, 3.711, 12.188], [9.717, 2.157, 9.989], [3.407, 2.456, 10.289], [3.457, 1.497, 5.226], [0.215, 9.529, 21.734], [3.719, 1.755, 21.942], [7.216, 8.437, 18.197], [1.461, 4.7, 15.89], [4.267, 0.771, 16.787], [7.218, 0.282, 23.323], [5.498, 3.186, 19.826], [7.214, 9.528, 21.736], [1.939, 8.374, 20.116], [5.33, 5.719, 19.776], [0.182, 3.184, 18.198], [5.466, 6.689, 23.754], [7.186, 4.505, 19.674], [3.717, 0.281, 23.321], [8.977, 1.864, 18.478], [7.119, 9.896, 19.567], [1.955, 7.078, 18.537], [1.966, 8.12, 22.218], [8.966, 2.873, 22.238], [8.964, 4.247, 23.708], [1.967, 1.432, 23.758], [9.033, 7.118, 18.396], [5.466, 8.119, 22.218], [0.172, 9.724, 19.616], [1.75, 1.92, 18.277], [3.766, 9.7, 19.658], [3.433, 4.37, 16.103], [3.719, 4.426, 19.55], [5.473, 7.201, 18.388], [7.215, 5.539, 23.333], [3.715, 5.54, 23.332], [3.7, 8.332, 18.146], [8.965, 6.688, 23.754], [5.464, 9.494, 23.685], [8.903, 0.38, 19.929], [1.964, 4.247, 23.707], [5.467, 2.871, 22.239], [5.475, 8.421, 20.097], [5.406, 4.144, 16.689], [5.262, 0.424, 19.387], [0.216, 5.538, 23.331], [4.675, 0.115, 13.751], [3.714, 4.279, 21.753], [0.217, 0.282, 23.322], [6.612, 2.043, 15.726], [8.557, 4.208, 14.966], [3.57, 2.854, 14.858], [0.215, 4.28, 21.752], [5.466, 4.247, 23.707], [7.216, 4.281, 21.752], [5.05, 8.014, 13.964], [0.216, 1.758, 21.943], [8.969, 9.492, 23.686], [1.965, 6.688, 23.752], [3.39, 3.126, 17.862], [3.716, 7.003, 21.937], [0.215, 7.002, 21.935], [8.966, 8.118, 22.219], [9.038, 8.371, 20.066], [8.994, 5.672, 19.847], [1.968, 2.871, 22.238], [8.967, 1.431, 23.76], [7.216, 7.002, 21.936], [7.218, 1.757, 21.944], [2.163, 0.378, 19.498], [6.488, 5.646, 14.263], [0.226, 4.558, 19.661], [5.469, 1.432, 23.761], [1.967, 9.494, 23.687], [0.31, 5.915, 18.103], [8.903, 3.15, 20.13], [3.711, 9.528, 21.734], [5.894, 9.54, 12.65], [7.209, 4.98, 16.397], [0.273, 8.365, 18.132], [10.332, 9.843, 15.689], [2.902, 7.692, 13.586], [10.409, 5.587, 15.239], [1.515, 1.389, 16.128], [3.42, 0.919, 15.04], [1.984, 3.092, 20.057], [8.175, 2.118, 14.582], [10.432, 4.746, 13.294], [3.84, 6.056, 14.815], [8.027, 5.195, 12.966], [2.03, 5.654, 19.959], [9.235, 1.704, 16.373], [7.198, 5.954, 18.215], [5.666, 2.02, 17.561], [7.613, 3.488, 17.902], [5.865, 6.871, 16.325], [0.113, 0.654, 18.192], [0.952, 7.399, 14.902], [7.257, 0.859, 18.085], [8.044, 3.176, 12.628], [3.504, 5.776, 17.854]]}, "run_times": ["melt and quench of 2 cells with the learned potential PET-MAD, 64 runs (168 atoms): 2,068 to 5,684 s each on 4 vCPUs (AMD EPYC, Intel Xeon).", "r²SCAN relaxation, 127 runs (168 atoms): 86 to 1,013 s each on 16 vCPUs (AMD EPYC, Intel Xeon).", "HSE06 single point, 4 runs (168 atoms): 453 to 601 s each on 16 vCPUs (AMD EPYC)."]}